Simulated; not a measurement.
{"material": "amorphous SiO₂/largely crystalline HfO₂ with an oxide layer of 75% Sr and 25% Ge", "family": "dipole layers between amorphous silica and largely crystalline hafnia", "design": {"dopant": "Ge", "codopant": "Sr", "share": 75}, "added_cations_1e14_per_cm2": {"Ge": 1.81, "Sr": 5.44}, "method": "Learned potentials made this structure. NEP89 quenched the two films, and PET-MAD relaxed them, and then, with every mass set to 25 u, melted the middle of the stack at 5000 K, held it at 3200 K for 4.5 ps, cooled it to 1400 K in 9 ps and then to 100 K, and relaxed it. r²SCAN at 500 eV (PAW, Γ point, dipole correction) then relaxed it for up to 12 steps, towards 0.12 eV/Å. Atoms tagged 0 stayed where the potentials put them, and those tagged 2 moved as one body. The undoped stacks' and crystalline oxides' values were calculated beforehand in the DFT code, with the same PAW files. A threshold shift is the vacuum step of a blank, which is the same stack with a layer of HfO₂, less this stack's.", "check_against_measurements": "This method missed its check: for six elements, differences between mean shifts were 0.32 V off, where 0.25 was allowed and predicting no change gives 0.44. That supports a large change's direction, and not its size. The other quantities are unchecked. No measured shift was compared for Ge. Measured with Sr alone, in other stacks: the most negative of five caps of unknown dose (Kirsch et al., Applied Physics Letters, 2008), whose shifts were 0.25 to 0.6 V in size (Sivasubramani et al., VLSI Symposium 2007).", "limits": "There is no silicon channel, gate metal or fixed charge, and the layer was put at the interface by hand. The potentials have no explicit long-range electrostatics. PET-MAD's energies favour large dipoles more than r²SCAN's do, so it probably exaggerates differences between layers. The slab's free faces can set its gap. The melt's height is fixed by an assumed volume for each oxide, which the added thickness mostly repeats.", "note": "This is one small glass. Its step scatters from glass to glass by 0.6 to 1.2 V, depending on the layer, so only the mean of many is a prediction. A state's shares are as the DFT code divides it among the atoms, and another division would give other shares.", "zero_of_the_shifts": "The blank only adds HfO₂ to HfO₂, which should shift nothing, yet its vacuum step lies 0.26 ± 0.05 V from that of the stack with no layer, for an unknown cause. So the zero of these shifts is unsure by about that much, and those from the blank were mostly more negative than the measured ones.", "threshold_shift_of_all_cells_V": {"mean": -0.923, "standard_error": 0.083, "cells": 128, "mean_from_the_stack_with_no_layer": -0.659}, "r2SCAN": {"vacuum_step_hafnia_less_silica_eV": -0.441, "slab_gap_eV": 3.96, "highest_filled_state_shares": {"O": 0.95, "Si": 0.0, "Hf": 0.04, "Sr": 0.0, "Ge": 0.0}, "lowest_empty_state_shares": {"O": 0.61, "Si": 0.1, "Hf": 0.16, "Sr": 0.11, "Ge": 0.02}, "threshold_shift_V": -0.987, "largest_force_left_eV_per_angstrom": 0.084, "dopants": {"Ge": {"effective_coordination_number": 3.98, "oxygen_bond_angstrom": 1.74, "share_of_its_oxygens_on_Si": 0.12, "share_of_its_oxygens_on_Hf": 0.88}, "Sr": {"effective_coordination_number": 4.62, "oxygen_bond_angstrom": 2.505, "share_of_its_oxygens_on_Si": 0.52, "share_of_its_oxygens_on_Hf": 0.65}}, "Si_O_Si_bridges": 44, "oxygens_on_one_Si": 9, "O_O_bonds": 0}, "structure_from_the_learned_potentials": {"cell_angstrom": [10.5, 10.5, 29.0], "elements": "O Si Si Si O O O Si O O O Si Si O Si O Si Si Si O Si O O Si O O O Si Si O O O O O Si O O Si O O Si O O O O Si O O Si O O O O Si O Si O O O Si Si O O Si O O O O O O O O O O O O O O O Hf O O O Hf O O O Hf O O Hf O Hf O O O O Hf O O O Hf O O Hf O O Hf Hf Hf O O O Hf O Hf O O O O O Hf Hf Hf Hf O O O Hf Hf O O Hf O O O Hf Hf Hf O Hf O O O O Sr Ge O Sr O O O O Ge Sr O O Sr O Sr Sr O", "tags": "001111000001101110010001101001100011101001111100110101001111100011011110122121111112121212212111211222211221211221212212121221111222122211212221111111111111111111", "positions_angstrom": [[3.377, 3.662, 5.798], [4.443, 4.417, 6.782], [7.218, 6.646, 8.881], [4.63, 0.523, 13.902], [10.276, 3.919, 14.922], [0.896, 7.137, 12.462], [4.053, 10.207, 8.246], [3.452, 9.07, 7.243], [10.32, 10.194, 5.611], [0.429, 7.787, 6.894], [9.6, 4.135, 7.109], [2.341, 0.223, 11.926], [4.201, 0.487, 9.63], [0.727, 4.237, 5.154], [6.152, 4.912, 11.336], [5.744, 0.722, 10.068], [0.55, 8.208, 11.325], [1.226, 7.245, 8.243], [0.24, 4.218, 8.228], [10.393, 6.92, 14.867], [5.361, 7.169, 6.726], [0.87, 9.965, 8.066], [9.397, 2.346, 5.12], [8.528, 8.997, 10.211], [0.741, 1.346, 9.842], [4.699, 8.564, 6.339], [7.92, 1.271, 11.587], [9.644, 3.925, 5.522], [10.428, 0.563, 8.741], [1.094, 9.668, 11.856], [9.178, 10.262, 9.446], [4.219, 6.012, 6.659], [7.773, 5.666, 7.753], [6.551, 6.678, 5.734], [0.798, 2.736, 10.711], [7.416, 3.869, 11.558], [10.324, 3.677, 9.663], [0.819, 9.331, 6.566], [2.102, 8.313, 14.632], [2.749, 7.837, 8.081], [1.814, 3.294, 6.0], [8.324, 7.78, 9.192], [1.786, 1.747, 11.959], [3.181, 10.494, 13.303], [5.889, 5.846, 12.586], [1.357, 7.011, 14.084], [6.019, 4.172, 6.389], [0.948, 5.666, 8.339], [6.602, 0.33, 11.369], [3.361, 10.198, 10.77], [9.992, 1.498, 7.488], [9.429, 8.443, 11.464], [1.41, 1.772, 5.59], [3.657, 3.52, 9.797], [2.364, 9.515, 6.115], [7.235, 5.285, 6.244], [2.391, 5.796, 14.024], [2.182, 3.761, 10.524], [0.838, 7.794, 9.788], [8.42, 2.75, 12.089], [8.715, 3.572, 15.014], [4.112, 3.984, 8.306], [5.928, 7.349, 8.254], [10.37, 1.303, 5.906], [7.641, 4.748, 15.278], [10.045, 2.809, 11.888], [1.483, 3.366, 7.598], [7.168, 9.349, 11.015], [3.587, 1.938, 9.567], [6.786, 5.853, 10.179], [4.812, 4.082, 10.822], [8.346, 4.826, 5.127], [8.81, 0.931, 20.15], [3.413, 5.328, 22.062], [10.412, 0.077, 22.059], [0.044, 1.07, 18.107], [6.912, 7.855, 21.872], [6.948, 2.315, 18.722], [0.157, 3.723, 18.356], [3.483, 5.63, 19.732], [1.544, 5.908, 20.29], [1.669, 1.77, 20.221], [4.09, 2.245, 17.496], [10.413, 3.854, 23.448], [1.295, 9.182, 19.755], [8.661, 2.56, 23.819], [6.707, 10.496, 17.362], [1.662, 1.19, 22.342], [7.959, 9.379, 14.592], [5.162, 7.812, 23.827], [3.413, 3.852, 23.444], [5.19, 1.197, 20.287], [5.164, 1.189, 22.342], [10.378, 6.36, 17.786], [8.649, 6.588, 20.224], [4.994, 9.957, 15.095], [3.411, 2.601, 21.858], [6.654, 8.998, 15.998], [3.325, 0.128, 18.701], [1.666, 5.0, 23.878], [3.412, 0.074, 22.056], [8.662, 6.446, 22.359], [1.662, 2.56, 23.812], [6.134, 7.673, 17.649], [0.297, 2.611, 16.532], [8.663, 10.256, 23.876], [10.413, 5.33, 22.066], [6.846, 0.281, 19.328], [10.412, 9.109, 23.454], [10.158, 9.754, 18.925], [2.095, 3.55, 16.043], [5.163, 2.559, 23.814], [10.405, 2.605, 21.861], [6.497, 5.938, 16.614], [5.163, 4.999, 23.877], [10.188, 5.48, 19.514], [10.404, 7.856, 21.873], [8.66, 7.813, 23.834], [4.835, 4.773, 16.469], [6.911, 2.603, 21.859], [5.268, 6.453, 20.326], [8.662, 1.193, 22.344], [6.84, 3.852, 19.863], [5.165, 6.441, 22.355], [6.914, 3.852, 23.447], [8.221, 9.104, 19.213], [3.347, 7.379, 18.76], [8.929, 3.923, 20.153], [3.386, 9.022, 19.806], [3.413, 9.108, 23.451], [6.915, 5.328, 22.064], [1.664, 10.255, 23.873], [10.26, 2.346, 19.742], [5.162, 10.255, 23.874], [1.66, 7.813, 23.826], [8.664, 5.001, 23.88], [6.85, 7.527, 19.551], [3.587, 2.086, 19.495], [6.913, 9.107, 23.453], [4.804, 3.894, 19.92], [1.663, 6.442, 22.356], [6.914, 0.075, 22.059], [3.41, 7.853, 21.87], [7.003, 5.356, 18.499], [5.714, 0.28, 12.693], [8.004, 6.97, 13.664], [9.918, 7.418, 16.522], [5.971, 7.242, 15.096], [4.228, 7.387, 13.589], [10.461, 9.007, 17.039], [0.857, 1.146, 15.356], [4.518, 2.025, 14.393], [8.247, 2.652, 13.712], [3.481, 3.814, 17.003], [6.225, 2.145, 16.334], [5.566, 9.169, 19.817], [8.203, 7.317, 16.299], [2.366, 3.435, 13.714], [8.719, 2.466, 16.211], [9.707, 0.284, 13.894], [2.388, 10.05, 16.325], [2.762, 4.212, 18.545]]}, "structure_after_r2SCAN": {"cell_angstrom": [10.5, 10.5, 29.0], "elements": "O Si Si Si O O O Si O O O Si Si O Si O Si Si Si O Si O O Si O O O Si Si O O O O O Si O O Si O O Si O O O O Si O O Si O O O O Si O Si O O O Si Si O O Si O O O O O O O O O O O O O O O Hf O O O Hf O O O Hf O O Hf O Hf O O O O Hf O O O Hf O O Hf O O Hf Hf Hf O O O Hf O Hf O O O O O Hf Hf Hf Hf O O O Hf Hf O O Hf O O O Hf Hf Hf O Hf O O O O Sr Ge O Sr O O O O Ge Sr O O Sr O Sr Sr O", "tags": "001111000001101110010001101001100011101001111100110101001111100011011110122121111112121212212111211222211221211221212212121221111222122211212221111111111111111111", "positions_angstrom": [[3.377, 3.662, 5.798], [4.443, 4.417, 6.782], [7.214, 6.629, 8.89], [4.79, 0.409, 13.926], [10.543, 3.706, 14.839], [1.018, 7.086, 12.417], [4.053, 10.207, 8.246], [3.452, 9.07, 7.243], [10.32, 10.194, 5.611], [0.429, 7.787, 6.894], [9.6, 4.135, 7.109], [2.437, 0.203, 11.964], [4.264, 0.454, 9.641], [0.727, 4.237, 5.154], [6.25, 4.797, 11.318], [5.82, 0.642, 10.051], [0.644, 8.195, 11.334], [1.226, 7.245, 8.243], [0.24, 4.218, 8.228], [10.64, 6.749, 14.836], [5.361, 7.169, 6.726], [0.87, 9.965, 8.066], [9.397, 2.346, 5.12], [8.605, 8.936, 10.212], [0.778, 1.327, 9.822], [4.699, 8.564, 6.339], [7.99, 1.156, 11.585], [9.644, 3.925, 5.522], [10.428, 0.563, 8.741], [1.193, 9.641, 11.896], [9.198, 10.226, 9.436], [4.219, 6.012, 6.659], [7.773, 5.666, 7.753], [6.551, 6.678, 5.734], [0.858, 2.706, 10.702], [7.502, 3.73, 11.427], [10.362, 3.659, 9.662], [0.819, 9.331, 6.566], [2.344, 8.172, 14.558], [2.749, 7.837, 8.081], [1.814, 3.294, 6.0], [8.377, 7.703, 9.213], [1.869, 1.72, 11.934], [3.285, 10.536, 13.34], [6.088, 5.673, 12.624], [1.568, 6.891, 14.007], [6.019, 4.172, 6.389], [0.948, 5.666, 8.339], [6.678, 0.222, 11.35], [3.437, 10.175, 10.793], [9.992, 1.498, 7.488], [9.524, 8.43, 11.468], [1.41, 1.772, 5.59], [3.705, 3.494, 9.801], [2.364, 9.515, 6.115], [7.235, 5.285, 6.244], [2.603, 5.682, 13.862], [2.229, 3.732, 10.5], [0.875, 7.804, 9.782], [8.497, 2.641, 12.046], [8.974, 3.415, 14.966], [4.112, 3.984, 8.306], [5.928, 7.349, 8.254], [10.37, 1.303, 5.906], [7.949, 4.615, 15.291], [10.106, 2.739, 11.847], [1.483, 3.366, 7.598], [7.222, 9.24, 10.986], [3.681, 1.916, 9.572], [6.759, 5.804, 10.156], [4.862, 4.026, 10.839], [8.346, 4.826, 5.127], [9.15, 0.665, 20.117], [3.732, 5.062, 22.033], [10.73, -0.19, 22.03], [0.338, 0.855, 18.056], [7.23, 7.589, 21.842], [7.278, 2.08, 18.734], [0.465, 3.495, 18.321], [3.793, 5.373, 19.706], [1.852, 5.672, 20.253], [1.978, 1.509, 20.189], [4.349, 1.995, 17.461], [10.731, 3.588, 23.418], [1.6, 8.94, 19.693], [8.979, 2.294, 23.79], [6.959, 10.286, 17.36], [1.981, 0.924, 22.312], [8.098, 9.227, 14.555], [5.48, 7.546, 23.798], [3.732, 3.586, 23.415], [5.5, 0.942, 20.262], [5.482, 0.923, 22.312], [10.612, 6.141, 17.742], [8.952, 6.324, 20.196], [5.142, 9.797, 15.078], [3.729, 2.335, 21.829], [6.837, 8.811, 15.987], [3.66, -0.132, 18.686], [1.985, 4.734, 23.849], [3.731, -0.192, 22.027], [8.981, 6.18, 22.33], [1.98, 2.294, 23.783], [6.417, 7.465, 17.636], [0.57, 2.414, 16.486], [8.981, 9.99, 23.846], [10.732, 5.064, 22.037], [7.152, 0.04, 19.322], [10.73, 8.843, 23.425], [10.447, 9.545, 18.916], [2.367, 3.353, 16.003], [5.481, 2.292, 23.784], [10.723, 2.339, 21.831], [6.747, 5.742, 16.603], [5.481, 4.733, 23.848], [10.499, 5.244, 19.473], [10.722, 7.59, 21.844], [8.978, 7.547, 23.804], [5.121, 4.517, 16.456], [7.23, 2.337, 21.83], [5.599, 6.174, 20.298], [8.98, 0.927, 22.315], [7.154, 3.634, 19.853], [5.483, 6.175, 22.326], [7.232, 3.586, 23.418], [8.524, 8.855, 19.187], [3.671, 7.132, 18.751], [9.244, 3.679, 20.122], [3.702, 8.769, 19.798], [3.731, 8.842, 23.422], [7.233, 5.062, 22.034], [1.982, 9.989, 23.843], [10.574, 2.11, 19.711], [5.48, 9.989, 23.844], [1.978, 7.547, 23.796], [8.983, 4.735, 23.85], [7.163, 7.285, 19.536], [3.895, 1.817, 19.474], [7.231, 8.841, 23.424], [5.114, 3.631, 19.858], [1.981, 6.176, 22.326], [7.232, -0.191, 22.03], [3.729, 7.587, 21.841], [7.306, 5.113, 18.444], [5.796, 0.108, 12.667], [8.222, 6.819, 13.676], [10.153, 7.221, 16.494], [6.166, 7.056, 15.096], [4.464, 7.266, 13.55], [10.714, 8.798, 17.018], [1.107, 0.928, 15.353], [4.817, 1.918, 14.406], [8.355, 2.587, 13.667], [3.755, 3.569, 16.981], [6.509, 1.96, 16.363], [5.88, 8.918, 19.815], [8.44, 7.165, 16.24], [2.696, 3.322, 13.683], [8.993, 2.239, 16.103], [9.836, 0.197, 13.979], [2.616, 9.825, 16.352], [3.042, 3.986, 18.516]]}, "run_times": ["melt and quench of 2 cells with the learned potential PET-MAD, 64 runs (162 atoms): 2,434 to 6,188 s each on 4 vCPUs (AMD EPYC, Intel Xeon).", "r²SCAN relaxation, 128 runs (162 atoms): 106 to 1,242 s each on 16 vCPUs (AMD EPYC, Intel Xeon).", "HSE06 single point, 4 runs (162 atoms): 413 to 866 s each on 16 vCPUs (AMD EPYC, Intel Xeon)."]}